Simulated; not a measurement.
{"series": "Ions by the loss of I from CI2X2, in the gas", "what_changes": "the ligand X", "about": "These values are gathered from the members' own records, and the series may have further members that aren't given here. A pair of members is compared in the methods that have both. The methods disagree on it if two put it in opposite orders, each by more than any stated margin, and it's otherwise too close to tell if one is within that margin. Signs are counted likewise. A percentage is null where the mean size is within the margin. Agreement between methods doesn't show that they're right.", "quantities": [{"quantity": "the threshold at 0 K of dissociative attachment, with the electron on what is lost, in eV", "methods_and_checks": ["A threshold is the least energy that an electron has to bring for the parts at rest, with no barrier or resonance calculated, and a negative one means that the step gives out energy. Single points in PySCF, in a triple-zeta basis with diffuse functions (quadruple zeta for CCSD(T)), on ωB97X-D3(BJ) structures, with a shared spin–orbit shift and, unless the value is vertical, zero-point energy. A member may never have been made. Each ion has the lowest form that any start reached. Other isomers weren't searched for, and may lie lower. Thresholds of attachment aren't checked against measurements."], "members": [{"member": "e⁻ + CH2I2 → CH2I + I⁻ (X = H)", "ωB97M-V": -0.83, "PBE0-D3(BJ)": -0.84, "r²SCAN-D4": -1.03, "B2GP-PLYP-D3(BJ)": -0.79, "CCSD(T)": -0.83}, {"member": "e⁻ + CF2I2 → CF2I + I⁻ (X = F)", "ωB97M-V": -0.96, "PBE0-D3(BJ)": -1.02, "r²SCAN-D4": -1.13, "B2GP-PLYP-D3(BJ)": -0.95, "CCSD(T)": -0.96}, {"member": "e⁻ + CCl2I2 → CCl2I + I⁻ (X = Cl)", "ωB97M-V": -1.38, "PBE0-D3(BJ)": -1.46, "r²SCAN-D4": -1.62, "B2GP-PLYP-D3(BJ)": -1.29, "CCSD(T)": -1.33}, {"member": "e⁻ + CBr2I2 → CBr2I + I⁻ (X = Br)", "ωB97M-V": -1.34, "PBE0-D3(BJ)": -1.43, "r²SCAN-D4": -1.6, "B2GP-PLYP-D3(BJ)": -1.23, "CCSD(T)": -1.32}], "agreement": {"margin": 0.05, "all methods": {"on_each_member's_sign": {"agree": 4, "disagree": 0}, "on_each_pair's_order": {"agree": 5, "disagree": 0, "too_close_to_tell": 1}}, "PBE0-D3(BJ) against ωB97M-V": {"on_each_member's_sign": {"agree": 4, "disagree": 0}, "on_each_pair's_order": {"agree": 5, "disagree": 0, "too_close_to_tell": 1}, "mean_difference": -0.06, "mean_absolute_difference_as_percent_of_the_mean_size": 5.3, "mean_absolute_difference_in_changes_between_members_as_percent_of_their_mean_size": 12.8}, "r²SCAN-D4 against ωB97M-V": {"on_each_member's_sign": {"agree": 4, "disagree": 0}, "on_each_pair's_order": {"agree": 5, "disagree": 0, "too_close_to_tell": 1}, "mean_difference": -0.218, "mean_absolute_difference_as_percent_of_the_mean_size": 19.3, "mean_absolute_difference_in_changes_between_members_as_percent_of_their_mean_size": 15.3}, "B2GP-PLYP-D3(BJ) against ωB97M-V": {"on_each_member's_sign": {"agree": 4, "disagree": 0}, "on_each_pair's_order": {"agree": 5, "disagree": 0, "too_close_to_tell": 1}, "mean_difference": 0.0625, "mean_absolute_difference_as_percent_of_the_mean_size": 5.5, "mean_absolute_difference_in_changes_between_members_as_percent_of_their_mean_size": 17.2}, "CCSD(T) against ωB97M-V": {"on_each_member's_sign": {"agree": 4, "disagree": 0}, "on_each_pair's_order": {"agree": 5, "disagree": 0, "too_close_to_tell": 1}, "mean_difference": 0.0175, "mean_absolute_difference_as_percent_of_the_mean_size": 1.6, "mean_absolute_difference_in_changes_between_members_as_percent_of_their_mean_size": 8.4}}}, {"quantity": "the threshold at 0 K of dissociative ionisation, in eV", "methods_and_checks": ["A threshold is the least energy that an electron has to bring for the parts at rest, with no barrier or resonance calculated, and a negative one means that the step gives out energy. Single points in PySCF, in a triple-zeta basis with diffuse functions (quadruple zeta for CCSD(T)), on ωB97X-D3(BJ) structures, with a shared spin–orbit shift and, unless the value is vertical, zero-point energy. A member may never have been made. Each ion has the lowest form that any start reached. Other isomers weren't searched for, and may lie lower. The check that follows covers only the members that are marked as within it. On 16 measured thresholds of dissociative ionisation (of halomethanes, three hydrides and three carbonyls), ωB97M-V is off by a mean of 0.25 eV (2.1%), which passes the limit of 3% that was set beforehand, as do its trends."], "members": [{"member": "e⁻ + CH2I2 → CH2I⁺ + I + 2 e⁻ (X = H)", "note": "It's within the check.", "ωB97M-V": 10.45, "PBE0-D3(BJ)": 10.59, "r²SCAN-D4": 10.5, "B2GP-PLYP-D3(BJ)": 10.42, "CCSD(T)": 10.36}, {"member": "e⁻ + CF2I2 → CF2I⁺ + I + 2 e⁻ (X = F)", "note": "It's within the check.", "ωB97M-V": 9.99, "PBE0-D3(BJ)": 10.09, "r²SCAN-D4": 10.04, "B2GP-PLYP-D3(BJ)": 10.04, "CCSD(T)": 10.05}, {"member": "e⁻ + CCl2I2 → CCl2I⁺ + I + 2 e⁻ (X = Cl)", "note": "It's within the check.", "ωB97M-V": 9.33, "PBE0-D3(BJ)": 9.34, "r²SCAN-D4": 9.18, "B2GP-PLYP-D3(BJ)": 9.37, "CCSD(T)": 9.42}, {"member": "e⁻ + CBr2I2 → CBr2I⁺ + I + 2 e⁻ (X = Br)", "note": "It's within the check.", "ωB97M-V": 9.27, "PBE0-D3(BJ)": 9.24, "r²SCAN-D4": 9.06, "B2GP-PLYP-D3(BJ)": 9.27, "CCSD(T)": 9.3}], "agreement": {"margin": 0.05, "all methods": {"on_each_member's_sign": {"agree": 4, "disagree": 0}, "on_each_pair's_order": {"agree": 6, "disagree": 0}}, "PBE0-D3(BJ) against ωB97M-V": {"on_each_member's_sign": {"agree": 4, "disagree": 0}, "on_each_pair's_order": {"agree": 6, "disagree": 0}, "mean_difference": 0.055, "mean_absolute_difference_as_percent_of_the_mean_size": 0.7, "mean_absolute_difference_in_changes_between_members_as_percent_of_their_mean_size": 14.3}, "r²SCAN-D4 against ωB97M-V": {"on_each_member's_sign": {"agree": 4, "disagree": 0}, "on_each_pair's_order": {"agree": 6, "disagree": 0}, "mean_difference": -0.065, "mean_absolute_difference_as_percent_of_the_mean_size": 1.2, "mean_absolute_difference_in_changes_between_members_as_percent_of_their_mean_size": 23.3}, "B2GP-PLYP-D3(BJ) against ωB97M-V": {"on_each_member's_sign": {"agree": 4, "disagree": 0}, "on_each_pair's_order": {"agree": 6, "disagree": 0}, "mean_difference": 0.015, "mean_absolute_difference_as_percent_of_the_mean_size": 0.3, "mean_absolute_difference_in_changes_between_members_as_percent_of_their_mean_size": 6.7}, "CCSD(T) against ωB97M-V": {"on_each_member's_sign": {"agree": 4, "disagree": 0}, "on_each_pair's_order": {"agree": 6, "disagree": 0}, "mean_difference": 0.0225, "mean_absolute_difference_as_percent_of_the_mean_size": 0.7, "mean_absolute_difference_in_changes_between_members_as_percent_of_their_mean_size": 13.6}}}, {"quantity": "the threshold at 0 K of dissociative attachment, with the electron on what remains, in eV", "methods_and_checks": ["A threshold is the least energy that an electron has to bring for the parts at rest, with no barrier or resonance calculated, and a negative one means that the step gives out energy. Single points in PySCF, in a triple-zeta basis with diffuse functions (quadruple zeta for CCSD(T)), on ωB97X-D3(BJ) structures, with a shared spin–orbit shift and, unless the value is vertical, zero-point energy. A member may never have been made. Each ion has the lowest form that any start reached. Other isomers weren't searched for, and may lie lower. Thresholds of attachment aren't checked against measurements."], "members": [{"member": "e⁻ + CH2I2 → CH2I⁻ + I (X = H)", "ωB97M-V": 0.97, "PBE0-D3(BJ)": 1.15, "r²SCAN-D4": 1.04, "B2GP-PLYP-D3(BJ)": 1.11, "CCSD(T)": 0.98}, {"member": "e⁻ + CF2I2 → CF2I⁻ + I (X = F)", "ωB97M-V": -0.58, "PBE0-D3(BJ)": -0.31, "r²SCAN-D4": -0.43, "B2GP-PLYP-D3(BJ)": -0.41, "CCSD(T)": -0.51}, {"member": "e⁻ + CCl2I2 → CCl2I⁻ + I (X = Cl)", "ωB97M-V": -0.6, "PBE0-D3(BJ)": -0.51, "r²SCAN-D4": -0.73, "B2GP-PLYP-D3(BJ)": -0.48, "CCSD(T)": -0.63}, {"member": "e⁻ + CBr2I2 → CBr2I⁻ + I (X = Br)", "ωB97M-V": -0.73, "PBE0-D3(BJ)": -0.68, "r²SCAN-D4": -0.92, "B2GP-PLYP-D3(BJ)": -0.62, "CCSD(T)": -0.8}], "agreement": {"margin": 0.05, "all methods": {"on_each_member's_sign": {"agree": 4, "disagree": 0}, "on_each_pair's_order": {"agree": 5, "disagree": 0, "too_close_to_tell": 1}}, "PBE0-D3(BJ) against ωB97M-V": {"on_each_member's_sign": {"agree": 4, "disagree": 0}, "on_each_pair's_order": {"agree": 5, "disagree": 0, "too_close_to_tell": 1}, "mean_difference": 0.147, "mean_absolute_difference_as_percent_of_the_mean_size": 20.5, "mean_absolute_difference_in_changes_between_members_as_percent_of_their_mean_size": 14.6}, "r²SCAN-D4 against ωB97M-V": {"on_each_member's_sign": {"agree": 4, "disagree": 0}, "on_each_pair's_order": {"agree": 5, "disagree": 0, "too_close_to_tell": 1}, "mean_difference": -0.025, "mean_absolute_difference_as_percent_of_the_mean_size": 18.8, "mean_absolute_difference_in_changes_between_members_as_percent_of_their_mean_size": 23.8}, "B2GP-PLYP-D3(BJ) against ωB97M-V": {"on_each_member's_sign": {"agree": 4, "disagree": 0}, "on_each_pair's_order": {"agree": 5, "disagree": 0, "too_close_to_tell": 1}, "mean_difference": 0.135, "mean_absolute_difference_as_percent_of_the_mean_size": 18.8, "mean_absolute_difference_in_changes_between_members_as_percent_of_their_mean_size": 3.9}, "CCSD(T) against ωB97M-V": {"on_each_member's_sign": {"agree": 4, "disagree": 0}, "on_each_pair's_order": {"agree": 5, "disagree": 0, "too_close_to_tell": 1}, "mean_difference": -0.005, "mean_absolute_difference_as_percent_of_the_mean_size": 6.3, "mean_absolute_difference_in_changes_between_members_as_percent_of_their_mean_size": 9.0}}}]}